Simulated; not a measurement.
{"formula": "Y3Pd2Si3", "space_group": "Cmcm", "property": "dilute substitutional solute", "of": {"solute": "P"}, "method": {"name": "r²SCAN supercell, relaxed in a fixed cell and corrected for its strain", "program": "dft", "known_error": "In pure non-magnetic metals, plain r²SCAN missed 22 measured heats of solution by 0.13 eV on average and up to 0.5, 32 changes of volume by 0.6 Å³ and up to 3.8, with transition metals' the worst, and 18 bindings with a vacancy by 0.07 eV and up to 0.2, and all three heats at saturation were 0.3 to 0.7 eV too high; no compound was checked."}, "notes": ["One atom of P took the place of one of Si or Pd or Y in a supercell of 80 atoms that repeats every 10.4 Å, and the atoms were relaxed in the fixed cell. Each of five unlike sites was calculated.", "An element's sites are numbered in the order in which the structure lists them."], "caution": "Some of these results are doubtful; see the notes after them.", "values": {"replaces": "Si", "site": ["Si", "4c", 0, 0.8358, 0.25], "heat_of_solution_from_its_element_eV": -2.44, "chemical_potential_of_the_replaced_atom_for_that_heat_from_its_element_eV": -1.31, "heat_of_solution_at_saturation_eV": 0.81, "change_of_volume_Å3_per_solute_atom": -2.7}, "structure": {"cell": {"a": 4.255, "b": 10.408, "c": 14.189}, "sites": [["Y", "4c", 0, 0.1317, 0.25], ["Y", "8f", 0, 0.4087, 0.1096], ["Pd", "8f", 0, 0.2995, 0.5965], ["Si", "4c", 0, 0.8358, 0.25], ["Si", "8f", 0, 0.1052, 0.0392]], "relaxed_in": "r²SCAN", "starting_structure": "a calculated one from the Materials Project"}, "ground_state": {"method": "r²SCAN", "program": "dft", "energy_above_hull_meV_per_atom": 4, "magnetic_order": "none"}, "notes_on_the_results": {"notes": ["Its heat of solution on Si1 is −2.44 eV, counted from black P (space group Cmce; measured enthalpies usually start from red P or else from white P, which lies higher), so dissolving it gives off heat. That is for the growth of the host that favours the solute most, with a chemical potential, counted from the element at 0 K, of −1.31 eV for Si, in equilibrium with solid YPdSi from the Materials Project and solid YPd from the Materials Project. The heat would be −2.04 eV on Si2, −0.25 eV on Pd, 1.46 eV on Y1 and 1.99 eV on Y2, in the growth that favours each. So those differences needn't be site preferences. The P prefers the site of Si1 to that of Pd by 2.19 eV where the host is grown poorest in Si, and the site of Si1 to that of Pd by 1.74 eV where it is poorest in Pd or Y. At saturation the heat on Si1 is 0.81 eV, with chemical potentials, counted from the elements at 0 K, of −2.80 eV for P and −0.86 eV for Si, in equilibrium with solid Y₃PdSi₃ from Alexandria, solid YPdSi from the Materials Project and solid YP from the Materials Project. That heat depends on how stable solid Y₃PdSi₃ really is, for which only a predicted structure was used. The higher the heat at saturation, the less dissolves.", "With the P on Si1, relaxing moves the nearest atoms: 2 Pd by 0.02 Å outwards; 7 Y by 0.02 Å inwards. The P ends 0.02 Å off the site, and as nearest neighbours has 2 Pd at 2.62 Å and 7 Y at 2.99 to 3.04 Å. By the cell's stress and the host's bulk modulus, each atom of P would shrink the crystal by 2.7 Å³, or 14% of a mean atom's volume. This state has no moments, and no run started with one on the solute.", "On Si2 the P would change the volume by −1.1 Å³, and has 1 Si at 2.40 Å, 3 Pd at 2.54 to 3.14 Å and 5 Y at 2.90 to 3.00 Å. On Pd it would change the volume by −0.6 Å³, ends 0.56 Å off the site, and has 3 Si at 2.36 to 2.75 Å and 2 Y at 2.80 Å. On Y1 it would change the volume by −2.8 Å³, ends 1.26 Å off the site, and has 2 Si at 2.25 to 2.52 Å. On Y2 it would change the volume by −3.4 Å³, ends 1.45 Å off the site, and has 2 Si at 2.36 Å and 1 Y at 2.71 Å.", "No site between the atoms was calculated. Each cell was relaxed again after the P had been pushed 0.3 Å off its place, so that no symmetry could hold it. That lowered the cell's energy by 0.05 eV for the lone P on Y1, and the results above are for that form. A lower form may still have been missed. Zero-point motion and the entropy of vibrations are left out."]}, "run_times": {"this_property": ["Choice of a supercell: 3 s on 16 vCPUs (AMD EPYC).", "r²SCAN single point, 15 runs: from 40 s (16 atoms, 480 k-points) to 5.0 min (80 atoms, 96 k-points) on 16 vCPUs (AMD EPYC), summing to 39 min.", "r²SCAN relaxation in a fixed cell, 16 runs (80 atoms, 18 k-points): from 57 s (5 steps) to 2.4 min (12 steps) on 16 vCPUs, summing to 27 min.", "Together these used 18 vCPU-hours.", "Its runs, timed or not, include those on the perfect crystal, but not any shared ones behind its elements' energies and its competing phases."]}}